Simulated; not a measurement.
{"formula": "BaGaSnH", "space_group": "P3m1", "property": "infrared spectrum", "method": {"name": "r²SCAN, from the harmonic vibrations at Γ and the Born charges", "program": "dft", "known_error": "In our tests of r²SCAN on 200 measured infrared and Raman lines of 41 crystals, half of the frequencies were within 1.6% and nine in ten within 7%, soft ones worst, but no intensity was compared with a measurement."}, "notes": ["By symmetry, the optical modes are 3A1 + 3E, seen in both Raman and infrared spectra.", "Only a few kinds of bond are examined in naming a mode's motion, so it may also stretch others.", "The lines are at their harmonic, transverse frequencies. Stability away from Γ wasn't calculated. Intensities are areas, averaged over directions and for a mole of the formula as it's written. A relative one has the largest as 100. Brackets give the direction of the field that is absorbed. Only the main shares of the kinetic energy are given.", "The values leave out spin–orbit coupling.", "The remaining notes are on the crystal's structure and ground state.", "With spin–orbit coupling a gap in r²SCAN is usually too narrow, so it needn't be nearer the real one than the gap without."], "structure": {"cell": {"a": 4.561, "c": 5.387}, "sites": [["Ba", "1a", 0, 0, 0], ["Ga", "1b", "1/3", "2/3", 0.4172], ["Sn", "1c", "2/3", "1/3", 0.5419], ["H", "1b", "1/3", "2/3", 0.0985]], "relaxed_in": "r²SCAN", "starting_structure": "a calculated one from the Materials Project"}, "values": {"infrared_active_lines": 6, "strongest_line_cm-1": 754, "its_intensity_km_per_mol": 4523, "total_intensity_km_per_mol": 7955, "highest_polar_longitudinal_frequency_cm-1": 1292, "lines": [{"frequency_cm-1": 91, "symmetry": "E (⊥ c)", "relative_intensity": 1, "raman_active": true, "kinetic_energy": "Ba 58%, Sn 29%"}, {"frequency_cm-1": 102, "symmetry": "A1 (∥ c)", "relative_intensity": 2, "raman_active": true, "kinetic_energy": "Ba 58%, Sn 30%"}, {"frequency_cm-1": 136, "symmetry": "A1 (∥ c)", "relative_intensity": 0, "raman_active": true, "kinetic_energy": "Ga 66%, Sn 34%", "motion": "shifts GaH groups"}, {"frequency_cm-1": 202, "symmetry": "E (⊥ c)", "relative_intensity": 2, "raman_active": true, "kinetic_energy": "Ga 65%, Sn 35%", "motion": "shifts GaH groups"}, {"frequency_cm-1": 754, "symmetry": "E (⊥ c)", "relative_intensity": 100, "raman_active": true, "kinetic_energy": "H 100%", "motion": "turns GaH groups"}, {"frequency_cm-1": 1228, "symmetry": "A1 (∥ c)", "relative_intensity": 70, "raman_active": true, "kinetic_energy": "H 99%", "motion": "stretches Ga–H"}]}, "ground_state": {"method": "r²SCAN", "program": "dft", "energy_above_hull_meV_per_atom": 0, "magnetic_order": "none"}, "notes_on_the_results": {"notes": ["The Born charges, as means over directions and each element's atoms, are 2.28 for Ba, 1.17 for Ga, −1.83 for Sn and −1.62 for H. A line's dipole needn't follow from the mean Born charges, since their principal values run from 0.67 to 1.41 for Ga.", "The remaining notes are on the crystal's structure and ground state.", "At its size, the gap in r²SCAN is typically 20 to 40% too narrow, by our tests, and can be under half the real one."]}, "run_times": {"this_property": ["r²SCAN DFPT Γ-point phonons, permittivity and Born charges with their ground state (4 atoms, 448 k-points, 1,183-point k-mesh for the density and further k-points of its own for the field's response): 34 s on 16 vCPUs (AMD EPYC)."]}}